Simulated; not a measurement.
{"formula": "Na2ErWO4(PO4)", "space_group": "Ibca", "property": "effective masses", "method": {"name": "r²SCAN without spin–orbit coupling or phonons, as the bare bands' conductivity masses, averaged over each edge's carriers at 300 K", "program": "Our DFT code and BoltzTraP2 26.3.1"}, "notes": ["A carrier's mass is the harmonic mean over directions.", "The distance to the next band is the least at one k-point, among the states within 0.1 eV of the edge.", "Spin–orbit coupling on its heavy atoms can change the masses markedly.", "Real 4f levels, which are left out, can lie within the gap, and then take the place of a band edge.", "Coordinates of k are in the reciprocal axes of the conventional cell.", "The remaining notes are on the crystal's structure and ground state.", "Er is calculated as trivalent, with its 4f electrons held in the core, so their moment and levels are left out. Its PAW file is pslibrary's, regenerated with an added f projector that was set by agreement with VASP.", "The gap in r²SCAN is usually too narrow, but the 4f levels that are left out, above all Pr's and Tb's, can really lie inside a wide gap, and make the real one narrower still.", "The ground state's values with spin–orbit coupling are our DFT code's without it, plus the changes that VASP finds in r²SCAN, since our DFT code can't add it with our PAW files that hold 4f electrons in the core."], "caution": "Some of these results are doubtful; see the notes after them.", "structure": {"cell": {"a": 6.818, "b": 12.01, "c": 17.979}, "sites": [["Na", "16f", 0.0056, 0.055, 0.1543], ["Er", "8d", 0.25, 0.321, 0], ["W", "8e", 0, 0.25, 0.323], ["P", "8d", 0.25, 0.068, 0], ["O", "16f", 0.0402, 0.1292, 0.769], ["O", "16f", 0.0737, 0.1481, 0.0066], ["O", "16f", 0.2127, 0.2269, 0.3795], ["O", "16f", 0.2405, 0.0083, 0.5683]], "relaxed_in": "r²SCAN", "starting_structure": "a calculated one from the Materials Project"}, "values": {"electron_mass_mₑ": 3.9, "electron_masses_by_direction_mₑ": {"along a": 1.9, "along b": 6.4, "along c": 9.9}, "electron_density_of_states_mass_mₑ": 5.0, "effective_density_of_conduction_states_at_300_K_per_cm3": 2.8e+20, "conduction_bottom_at": "zone-boundary point k = (0, 0, 1)", "distance_to_the_next_conduction_band_eV": 0.0, "hole_mass_mₑ": 11, "hole_masses_by_direction_mₑ": {"along b": 8.4, "along a": 8.7, "along c": 28}, "hole_density_of_states_mass_mₑ": 14, "effective_density_of_valence_states_at_300_K_per_cm3": 1.3e+21, "valence_top_at": "zone-boundary point k = (0, 0, 1)", "distance_to_the_next_valence_band_eV": 0.0}, "ground_state": {"method": "r²SCAN", "program": "our DFT code", "energy_above_hull_meV_per_atom": 23, "magnetic_order_without_4f_moments": "none"}, "notes_on_the_results": {"notes": ["HSE06 puts the conduction bottom at Γ, so the electrons' masses may differ from these.", "HSE06 puts the valence top at Γ, so the holes' masses may differ from these.", "The interpolation failed our checks on a uniform k-mesh of 72 points, so these masses are from one of 288, with any finer points near the band edges."], "on_the_method": {"known_error": "We have no test on bands as narrow as its electrons' and holes', whose masses depend strongly on the functional, and whose real carriers often hop as small polarons."}}, "run_times": {"this_property": ["Our DFT code, r²SCAN single point with band energies, 12 runs (52 atoms, 16 k-points): from 19 s (bands at 17 k-points) to 3.4 min (bands at 320 k-points) on 16 vCPUs (AMD EPYC), summing to 23 min.", "BoltzTraP2, band interpolation and Boltzmann transport (52 atoms, 25 bands, 256 irreducible k-points): 7 s on 4 vCPUs (AMD EPYC).", "BoltzTraP2, band interpolation and Boltzmann transport (52 atoms, 25 bands, 1,180 irreducible k-points): 51 s on 32 vCPUs (AMD EPYC).", "Together these used 6.5 vCPU-hours."]}}